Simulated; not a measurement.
{"material": "amorphous SiO₂/largely crystalline HfO₂ with an oxide layer of 75% Sc and 25% Ba", "family": "dipole layers between amorphous silica and largely crystalline hafnia", "design": {"dopant": "Ba", "codopant": "Sc", "share": 75}, "added_cations_1e14_per_cm2": {"Ba": 1.81, "Sc": 5.44}, "method": "Learned potentials made this structure. NEP89 quenched the two films, and PET-MAD relaxed them, and then, with every mass set to 25 u, melted the middle of the stack at 5000 K, held it at 3200 K for 4.5 ps, cooled it to 1400 K in 9 ps and then to 100 K, and relaxed it. r²SCAN at 500 eV (PAW, Γ point, dipole correction) then relaxed it for up to 12 steps, towards 0.12 eV/Å. Atoms tagged 0 stayed where the potentials put them, and those tagged 2 moved as one body. The undoped stacks' and crystalline oxides' values were calculated beforehand in the DFT code, with the same PAW files. A threshold shift is the vacuum step of a blank, which is the same stack with a layer of HfO₂, less this stack's.", "check_against_measurements": "This method missed its check: for six elements, differences between mean shifts were 0.32 V off, where 0.25 was allowed and predicting no change gives 0.44. That supports a large change's direction, and not its size. The other quantities are unchecked. No measured shift was compared for Ba. Measured with Sc alone, in other stacks: −0.05 V for a whole film of its oxide, with fixed charge taken out (Adachi et al., ECS Transactions 11(4), 157, 2007).", "limits": "There is no silicon channel, gate metal or fixed charge, and the layer was put at the interface by hand. The potentials have no explicit long-range electrostatics. PET-MAD's energies favour large dipoles more than r²SCAN's do, so it probably exaggerates differences between layers. The slab's free faces can set its gap. The melt's height is fixed by an assumed volume for each oxide, which the added thickness mostly repeats.", "note": "This is one small glass. Its step scatters from glass to glass by 0.6 to 1.2 V, depending on the layer, so only the mean of many is a prediction. A state's shares are as the DFT code divides it among the atoms, and another division would give other shares.", "zero_of_the_shifts": "The blank only adds HfO₂ to HfO₂, which should shift nothing, yet its vacuum step lies 0.26 ± 0.05 V from that of the stack with no layer, for an unknown cause. So the zero of these shifts is unsure by about that much, and those from the blank were mostly more negative than the measured ones.", "threshold_shift_of_all_cells_V": {"mean": -0.555, "standard_error": 0.081, "cells": 128, "mean_from_the_stack_with_no_layer": -0.291}, "r2SCAN": {"vacuum_step_hafnia_less_silica_eV": -0.752, "slab_gap_eV": 4.345, "highest_filled_state_shares": {"O": 0.96, "Si": 0.0, "Hf": 0.04, "Sc": 0.0, "Ba": 0.0}, "lowest_empty_state_shares": {"O": 0.43, "Si": 0.01, "Hf": 0.37, "Sc": 0.19, "Ba": 0.01}, "threshold_shift_V": -0.613, "largest_force_left_eV_per_angstrom": 0.1, "dopants": {"Ba": {"effective_coordination_number": 6.16, "oxygen_bond_angstrom": 2.857, "share_of_its_oxygens_on_Si": 0.57, "share_of_its_oxygens_on_Hf": 0.5}, "Sc": {"effective_coordination_number": 5.22, "oxygen_bond_angstrom": 2.09, "share_of_its_oxygens_on_Si": 0.54, "share_of_its_oxygens_on_Hf": 0.54}}, "Si_O_Si_bridges": 41, "oxygens_on_one_Si": 14, "O_O_bonds": 0}, "structure_from_the_learned_potentials": {"cell_angstrom": [10.5, 10.5, 29.0], "elements": "O O O O O Si Si O Si Si Si Si O O O O O O Si O O O Si O Si Si O Si Si O O O O O O Si O O O O Si O O O O Si Si Si O O O Si Si Si O O O O O O O Si O O O Si O O Si Si O O Hf O O O Hf Hf O O O O Hf O O Hf O O Hf O Hf O O O Hf O O O O O Hf Hf O O O O O O O Hf O O O O O O O Hf Hf Hf Hf O O O O O Hf O O Hf Hf O O Hf Hf O O Hf Hf O Hf Hf O O O O Sc O O Sc Ba O Ba O Sc Sc Sc O O Sc O O O", "tags": "0001110111010010110000111011001110100011000101001010110000100111100011111221121121211121112222111222211222222112111211222111222222121121121112211111111111111111111", "positions_angstrom": [[0.65, 7.372, 8.734], [7.923, 1.244, 8.963], [8.606, 9.774, 5.95], [5.306, 6.557, 13.121], [4.331, 2.381, 14.491], [8.018, 6.7, 10.034], [7.054, 9.508, 6.392], [6.952, 6.856, 11.245], [7.864, 2.827, 9.318], [9.691, 5.09, 11.774], [3.577, 5.791, 7.325], [5.122, 9.729, 14.339], [9.646, 9.429, 8.257], [1.666, 3.479, 5.398], [8.959, 8.013, 10.27], [0.365, 2.667, 7.496], [0.184, 1.895, 12.256], [2.882, 8.5, 9.39], [6.63, 6.561, 7.128], [2.725, 1.775, 7.019], [2.504, 6.864, 6.725], [7.392, 6.573, 8.572], [3.355, 3.585, 14.671], [8.051, 1.529, 12.895], [5.001, 3.187, 10.789], [6.426, 0.661, 8.7], [5.59, 0.211, 10.026], [9.151, 2.426, 12.143], [10.016, 9.482, 6.689], [9.395, 3.806, 5.625], [8.891, 2.821, 10.552], [8.879, 5.395, 10.384], [5.218, 9.884, 12.642], [0.58, 0.2, 6.506], [3.459, 3.019, 10.426], [1.262, 1.297, 7.509], [8.175, 3.65, 7.938], [7.003, 2.709, 5.698], [6.292, 3.079, 9.773], [5.287, 4.632, 11.435], [0.353, 3.848, 6.349], [1.536, 0.612, 8.938], [5.041, 6.431, 7.416], [3.156, 0.114, 11.021], [3.737, 4.37, 6.579], [5.554, 5.484, 14.334], [5.783, 1.675, 6.008], [3.136, 2.977, 6.014], [0.678, 4.533, 11.413], [4.432, 2.27, 5.281], [3.575, 9.927, 14.754], [7.929, 3.869, 6.351], [3.016, 6.852, 9.913], [2.154, 9.883, 9.924], [6.676, 9.743, 7.965], [6.801, 7.912, 6.223], [5.627, 1.62, 7.642], [6.175, 0.134, 5.566], [9.972, 6.455, 12.604], [0.434, 5.36, 6.966], [0.163, 8.031, 6.272], [10.257, 8.541, 9.454], [0.705, 9.333, 10.508], [5.18, 1.895, 11.888], [0.288, 9.66, 18.616], [0.928, 6.899, 7.179], [2.892, 5.455, 8.756], [7.207, 5.324, 6.241], [4.757, 0.35, 11.403], [5.469, 6.219, 11.538], [2.205, 6.642, 11.257], [4.589, 6.902, 10.386], [3.417, 2.823, 18.025], [1.575, 0.229, 21.706], [10.32, 8.335, 23.716], [6.788, 6.506, 20.143], [9.784, 6.082, 16.145], [3.323, 1.646, 22.19], [1.056, 5.416, 17.651], [1.729, 1.69, 17.926], [6.824, 0.276, 23.661], [2.36, 3.818, 13.387], [10.321, 6.894, 22.193], [3.102, 7.843, 16.793], [8.856, 4.389, 16.543], [1.153, 5.08, 19.588], [5.071, 8.009, 21.903], [0.615, 7.631, 16.487], [1.474, 0.457, 19.483], [8.496, 1.588, 17.733], [5.072, 9.482, 23.291], [8.583, 5.481, 21.707], [3.322, 0.277, 23.663], [8.569, 8.007, 21.905], [6.885, 4.18, 16.846], [5.631, 9.51, 18.324], [3.376, 1.676, 20.004], [6.818, 8.335, 23.719], [5.072, 2.76, 21.899], [6.823, 5.525, 23.662], [5.072, 4.232, 23.29], [5.072, 5.449, 19.457], [10.402, 6.631, 20.078], [10.325, 5.526, 23.666], [3.322, 5.527, 23.664], [3.323, 8.337, 23.717], [8.583, 0.229, 21.707], [1.574, 5.479, 21.707], [10.324, 0.275, 23.664], [4.07, 8.191, 18.46], [10.328, 1.548, 20.1], [8.572, 2.758, 21.904], [2.613, 3.572, 16.154], [5.024, 4.198, 17.802], [6.305, 4.188, 13.825], [1.571, 8.007, 21.906], [6.393, 5.853, 15.699], [8.58, 5.832, 19.528], [3.32, 6.897, 22.192], [6.82, 6.896, 22.193], [1.572, 9.482, 23.292], [5.479, 6.803, 18.001], [6.87, 2.516, 15.903], [7.401, 4.195, 18.902], [5.077, 0.233, 21.706], [10.324, 3.085, 23.714], [8.572, 9.481, 23.292], [6.82, 3.086, 23.716], [1.575, 2.758, 21.903], [1.574, 4.231, 23.292], [2.026, 8.889, 15.416], [3.324, 3.085, 23.716], [0.35, 10.078, 15.659], [9.804, 9.057, 17.061], [6.821, 1.648, 22.191], [9.905, 4.112, 19.532], [7.885, 9.561, 16.789], [8.576, 4.231, 23.291], [5.014, 0.476, 19.581], [6.79, 1.531, 20.052], [8.586, 2.408, 19.453], [10.324, 1.644, 22.19], [5.073, 5.482, 21.705], [3.58, 6.818, 19.898], [6.125, 0.376, 14.896], [0.714, 5.309, 14.969], [6.889, 7.763, 16.536], [8.672, 6.978, 17.84], [8.646, 7.475, 15.31], [1.791, 2.957, 11.633], [0.024, 2.41, 15.888], [3.056, 4.29, 19.386], [8.369, 8.648, 13.126], [4.012, 5.137, 14.872], [6.733, 0.723, 16.867], [6.288, 2.219, 13.916], [1.453, 5.97, 12.96], [4.954, 1.509, 17.84], [5.816, 8.405, 14.948], [2.249, 5.916, 16.103], [2.126, 7.375, 14.244], [3.221, 9.736, 19.418], [9.037, 3.968, 12.763]]}, "structure_after_r2SCAN": {"cell_angstrom": [10.5, 10.5, 29.0], "elements": "O O O O O Si Si O Si Si Si Si O O O O O O Si O O O Si O Si Si O Si Si O O O O O O Si O O O O Si O O O O Si Si Si O O O Si Si Si O O O O O O O Si O O O Si O O Si Si O O Hf O O O Hf Hf O O O O Hf O O Hf O O Hf O Hf O O O Hf O O O O O Hf Hf O O O O O O O Hf O O O O O O O Hf Hf Hf Hf O O O O O Hf O O Hf Hf O O Hf Hf O O Hf Hf O Hf Hf O O O O Sc O O Sc Ba O Ba O Sc Sc Sc O O Sc O O O", "tags": "0001110111010010110000111011001110100011000101001010110000100111100011111221121121211121112222111222211222222112111211222111222222121121121112211111111111111111111", "positions_angstrom": [[0.65, 7.372, 8.734], [7.923, 1.244, 8.963], [8.606, 9.774, 5.95], [5.242, 6.743, 12.963], [4.414, 2.616, 14.434], [8.034, 6.708, 10.019], [7.054, 9.508, 6.392], [6.951, 6.875, 11.194], [7.887, 2.833, 9.312], [9.711, 5.146, 11.728], [3.577, 5.791, 7.325], [5.136, 9.921, 14.227], [9.646, 9.429, 8.257], [1.666, 3.479, 5.398], [8.966, 8.025, 10.248], [0.365, 2.667, 7.496], [0.248, 1.972, 12.243], [2.867, 8.56, 9.274], [6.63, 6.561, 7.128], [2.725, 1.775, 7.019], [2.504, 6.864, 6.725], [7.392, 6.573, 8.572], [3.413, 3.809, 14.544], [8.066, 1.568, 12.752], [4.964, 3.256, 10.699], [6.426, 0.661, 8.7], [5.575, 0.247, 10.002], [9.209, 2.464, 12.07], [10.016, 9.482, 6.689], [9.395, 3.806, 5.625], [8.986, 2.834, 10.475], [8.878, 5.396, 10.343], [5.262, 9.966, 12.541], [0.58, 0.2, 6.506], [3.449, 3.009, 10.275], [1.262, 1.297, 7.509], [8.175, 3.65, 7.938], [7.003, 2.709, 5.698], [6.334, 3.131, 9.79], [5.135, 4.744, 11.29], [0.353, 3.848, 6.349], [1.536, 0.612, 8.938], [5.041, 6.431, 7.416], [3.143, 0.128, 11.005], [3.737, 4.37, 6.579], [5.588, 5.686, 14.165], [5.783, 1.675, 6.008], [3.136, 2.977, 6.014], [0.695, 4.612, 11.333], [4.432, 2.27, 5.281], [3.595, 10.209, 14.581], [7.929, 3.869, 6.351], [3.037, 6.927, 9.824], [2.154, 9.9, 9.902], [6.676, 9.743, 7.965], [6.801, 7.912, 6.223], [5.627, 1.62, 7.642], [6.175, 0.134, 5.566], [9.968, 6.523, 12.524], [0.434, 5.36, 6.966], [0.163, 8.031, 6.272], [10.271, 8.547, 9.453], [0.719, 9.34, 10.505], [5.124, 1.986, 11.827], [0.367, 9.93, 18.356], [0.928, 6.899, 7.179], [2.892, 5.455, 8.756], [7.207, 5.324, 6.241], [4.729, 0.436, 11.356], [5.433, 6.317, 11.413], [2.246, 6.751, 11.164], [4.62, 7.034, 10.236], [3.504, 3.098, 17.82], [1.648, 0.58, 21.431], [10.392, 8.685, 23.441], [6.86, 6.816, 19.858], [9.818, 6.336, 15.854], [3.396, 1.996, 21.914], [1.068, 5.733, 17.415], [1.824, 1.935, 17.663], [6.897, 0.626, 23.386], [2.441, 3.965, 13.237], [10.394, 7.245, 21.917], [3.102, 8.164, 16.562], [8.935, 4.635, 16.285], [1.216, 5.406, 19.345], [5.144, 8.359, 21.627], [0.642, 7.888, 16.19], [1.537, 0.734, 19.219], [8.585, 1.849, 17.506], [5.145, 9.832, 23.016], [8.656, 5.831, 21.432], [3.395, 0.627, 23.387], [8.642, 8.357, 21.63], [6.983, 4.383, 16.616], [5.711, 9.796, 18.096], [3.464, 2.009, 19.738], [6.891, 8.685, 23.444], [5.144, 3.111, 21.624], [6.896, 5.876, 23.386], [5.145, 4.582, 23.014], [5.125, 5.767, 19.199], [10.463, 6.958, 19.803], [10.398, 5.876, 23.391], [3.395, 5.877, 23.389], [3.396, 8.687, 23.442], [8.656, 0.579, 21.432], [1.647, 5.829, 21.432], [10.397, 0.625, 23.389], [4.115, 8.509, 18.197], [10.42, 1.855, 19.829], [8.645, 3.108, 21.629], [2.648, 3.847, 16.001], [5.142, 4.446, 17.609], [6.326, 4.404, 13.592], [1.644, 8.358, 21.63], [6.472, 6.051, 15.491], [8.652, 6.118, 19.279], [3.393, 7.247, 21.916], [6.892, 7.246, 21.917], [1.645, 9.832, 23.016], [5.492, 7.092, 17.732], [7.001, 2.72, 15.667], [7.523, 4.47, 18.645], [5.15, 0.584, 21.431], [10.397, 3.435, 23.438], [8.645, 9.831, 23.016], [6.893, 3.436, 23.44], [1.648, 3.108, 21.627], [1.647, 4.581, 23.016], [2.026, 9.139, 15.133], [3.397, 3.436, 23.441], [0.37, 10.34, 15.403], [9.862, 9.316, 16.82], [6.894, 1.998, 21.916], [9.999, 4.41, 19.312], [7.942, 9.788, 16.563], [8.648, 4.581, 23.016], [5.09, 0.775, 19.326], [6.858, 1.853, 19.783], [8.67, 2.695, 19.209], [10.396, 1.995, 21.914], [5.146, 5.832, 21.43], [3.637, 7.153, 19.638], [6.16, 0.566, 14.729], [0.805, 5.505, 14.781], [6.959, 7.979, 16.359], [8.734, 7.231, 17.564], [8.65, 7.72, 15.048], [1.817, 3.045, 11.543], [0.119, 2.656, 15.659], [3.119, 4.629, 19.109], [8.213, 8.941, 12.94], [4.057, 5.357, 14.724], [6.824, 0.949, 16.679], [6.337, 2.421, 13.772], [1.477, 6.095, 12.854], [5.038, 1.787, 17.584], [5.796, 8.588, 14.826], [2.303, 6.213, 15.93], [2.172, 7.596, 14.009], [3.297, 10.052, 19.175], [9.069, 4.0, 12.699]]}, "run_times": ["melt and quench of 2 cells with the learned potential PET-MAD, 64 runs (163 atoms): 2,089 to 5,390 s each on 4 vCPUs (AMD EPYC, Intel Xeon).", "r²SCAN relaxation, 128 runs (163 atoms): 116 to 1,160 s each on 16 vCPUs (AMD EPYC, Intel Xeon).", "HSE06 single point, 4 runs (163 atoms): 442 to 1,558 s each on 16 vCPUs (AMD EPYC, Intel Xeon)."]}